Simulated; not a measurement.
{"formula": "C12H8AgAsF6N4S", "space_group": "P-1", "property": "Bader charges", "method": {"name": "r²SCAN+rVV10, with Bader's analysis of the density", "program": "our DFT code", "known_error": "In our tests on over 100 crystals, our DFT code's and VASP's mean charges of an element differed by 0.01 e in the median, and by about 0.3 e at most, in perchlorates, where our DFT code's match a calculation with all the electrons."}, "notes": ["Sites are numbered by element in the order of the structure's list, and are given only where an element's atoms differ by 0.05 e or more.", "A Bader charge is not an oxidation state: in a salt it's usually smaller, and in an alloy it also counts how the atoms share the space.", "Our own script averages the atoms' charges, and gives any maximum of the density on a bond between two like atoms of a non-metal or metalloid to those atoms.", "The remaining notes are on the crystal's structure and ground state.", "r²SCAN+rVV10 puts Cu's and Ag's filled d levels too high, so such a compound's gap is typically 0.6 to 1.1 eV too narrow, and can close."], "structure": {"cell": {"a": 8.319, "b": 8.303, "c": 10.779, "alpha": 87.02, "beta": 78.41, "gamma": 80.74}, "sites": [["Ag", "2i", 0.2294, 0.0443, 0.0727], ["C", "2i", 0.0071, 0.2375, 0.5041], ["C", "2i", 0.0592, 0.0491, 0.6716], ["C", "2i", 0.0671, 0.4248, 0.7977], ["C", "2i", 0.0877, 0.737, -0.0018], ["C", "2i", 0.1025, 0.5312, 0.1604], ["C", "2i", 0.1193, 0.1306, 0.56], ["C", "2i", 0.1527, 0.3015, 0.8627], ["C", "2i", 0.1597, 0.7395, 0.4384], ["C", "2i", 0.1814, 0.6124, 0.0556], ["C", "2i", 0.2084, 0.8257, 0.3264], ["C", "2i", 0.3324, 0.257, 0.8296], ["C", "2i", 0.38, 0.8027, 0.257], ["As", "2i", 0.4975, 0.7396, 0.7128], ["N", "2i", 0.0758, 0.2195, 0.9624], ["N", "2i", 0.1006, 0.9313, 0.2725], ["N", "2i", 0.4197, 0.1908, 0.9135], ["N", "2i", 0.418, 0.8435, 0.136], ["H", "2i", 0.0499, 0.3015, 0.4165], ["H", "2i", 0.1431, 0.9631, 0.717], ["H", "2i", 0.1347, 0.4883, 0.719], ["H", "2i", 0.1454, 0.8042, 0.9172], ["H", "2i", 0.1723, 0.4337, 0.2072], ["H", "2i", 0.2502, 0.1078, 0.518], ["H", "2i", 0.2505, 0.6556, 0.4784], ["H", "2i", 0.3133, 0.5819, 0.019], ["S", "2i", 0.4499, 0.2808, 0.6815], ["F", "2i", 0.3132, 0.6742, 0.6982], ["F", "2i", 0.3186, 0.194, 0.272], ["F", "2i", 0.3863, 0.8783, 0.8265], ["F", "2i", 0.3888, 0.397, 0.4013], ["F", "2i", 0.4705, 0.8867, 0.5952], ["F", "2i", 0.4777, 0.4081, 0.1692]], "relaxed_in": "r²SCAN+rVV10", "starting_structure": "a measured one from the Crystallography Open Database"}, "values": {"mean_charges_e": {"Ag": 0.69, "C": 0.25, "As": 3.26, "N": -0.99, "H": 0.11, "S": 0.45, "F": -0.71}, "charges_of_unlike_sites_e": {"C1": -0.02, "C2": 0.56, "C3": -0.01, "C4": 0.53, "C5": -0.02, "C6": -0.02, "C7": 0.56, "C8": -0.01, "C9": -0.01, "C10": 0.57, "C11": 0.42, "C12": 0.41, "N1": -1.28, "N2": -1.27, "N3": -0.69, "N4": -0.71}, "mean_basin_volumes_Å3": {"Ag": 20.9, "C": 9.9, "As": 5.0, "N": 12.8, "H": 6.0, "S": 22.4, "F": 14.9}}, "ground_state": {"method": "r²SCAN+rVV10", "program": "our DFT code", "energy_above_hull_meV_per_atom": 248, "magnetic_order": "none"}, "notes_on_the_results": {"notes": ["The remaining notes are on the crystal's structure and ground state.", "Its volume ends 8% smaller than in the measured structure from which it began. The calculation leaves out thermal and zero-point expansion."]}, "run_times": {"this_property": ["Our DFT code, r²SCAN+rVV10 single point with Bader charges (66 atoms, 60 k-points): 49 s on 16 vCPUs (Intel Xeon)."]}}